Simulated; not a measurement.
{"series": "H beside P on the Si site of Si in a stack of SiO₂ on Si(001), by its depth at interface 1, Si(001) under SiO₂", "what_changes": "its depth, and with it the local bonds and strain, which differ from site to site", "about": "These values are gathered from the members' own records, and the series may have further members that aren't given here. A pair of members is compared in the methods that have both. The methods disagree on it if two put it in opposite orders, each by more than any stated margin, and it's otherwise too close to tell if one is within that margin. Signs are counted likewise. A percentage is null where the mean size is within the margin. Agreement between methods doesn't show that they're right.", "quantities": [{"quantity": "the binding energy against the free atoms or radicals, in eV, with the Fermi level at mid-gap in Si", "methods_and_checks": ["Plane-wave PAW DFT, with waves that fade out about a cutoff of 510 eV and end at 561, the one k-point (¼, ¼, ¼) and 0.01 eV of Gaussian smearing. The meta-GGA r²SCAN and the screened hybrid HSE06 each relaxed all the atoms, at a fixed lattice. The learned potential PET-MAD proposed the forms. Each defect is in its lowest held charge, and a group such as OH is whole unless a note says otherwise. A layer's band edges are calculated apart, in the same functional on a k-mesh, and lined up by the potential at its inner atoms. They are the bulk material's, and lack a thin layer's confinement, though a monolayer's are those of the lone sheet. A crystal's have r²SCAN's shift from spin–orbit coupling, which nothing else has, and a glass's lie in the tails of its bands. Against 10 measured activation energies of H₂'s reaction with dangling bonds and of the H's loss, with zero-point terms, HSE06 was 0.35 eV off on average (16% of their size). That missed our marks, but beat predicting no change between like cases. The others' mean misses were: HISS 0.36 eV (17%), r²SCAN 0.39 eV (18%). At the Si and Ge of a channel, its barriers counted from H₂ in the gas were on average 0.33 eV too low (21%), and its energies to free an H atom 0.48 eV too high (18%). Some of the measured barriers count from H₂ dissolved in the oxide, which could move that first error by 0.1 eV (6%) either way. Those are all in Si, SiGe, SiC or SiO₂, and no other material's, passivant's or step's energy was checked. r²SCAN's anharmonic X–H stretches were on average 2.6% from 12 measured ones, some of them on free surfaces. That failed our check, as it did no better between like cases than predicting no change. Against 10 measured levels of dangling bonds at Si and SiC under SiO₂, HSE06 was 0.58 eV off on average (28% of the gap). That failed our check, as it did no better between like cases than predicting no change. On Si its +1/0 levels were on average 0.31 eV too low (28%), and its 0/−1 levels 0.13 eV too high (12%). On SiC those of a C adatom over a second-layer C, which may not be the measured centre, were 2.01 eV too high (62%). Against 46 measured levels of main-group defects in bulk crystals, placed in the middle of such stacks' channels, HSE06 gave a value for 43, and was 0.13 eV off on average (7% of the gap). That missed our marks, but beat predicting no change between like cases. Against 24 measured levels of transition metals placed likewise, HSE06 was 0.18 eV off on average (13% of the gap). That passed our check. Against 9 measured levels in insulators, which are less surely assigned, HSE06 gave a value for 7, and was 0.54 eV off on average (8% of the insulator's calculated gap), mostly too low. That missed our marks, but beat predicting no change between like cases. Against 36 measured valence offsets at insulators, HSE06 was 0.73 eV off on average (36% of their size), mostly too low. That missed our marks, but beat predicting no change between like cases. HSE06's isotropic hyperfine couplings were a median of 22% from 9 measured ones. That missed our marks, but beat predicting no change between like cases. For SiO₂ on Si(001), the HSE06 barrier for holes from Si into amorphous SiO₂, as a mean over its interfaces, is 0.74 eV (17%) under the median of 4 laboratories' measurements. For SiO₂ on Si(001), the HSE06 barrier for electrons from the valence edge of Si into amorphous SiO₂, as a mean over its interfaces, is 0.49 eV (12%) under the median of 2 laboratories' measurements."], "members": [{"member": "at a depth of 2.7 Å (Si121, which was bonded to two O and two Si)", "note": "At mid-gap HSE06 has the charge +1 when bare, and 0 with the passivant. Bare: In HSE06 these atoms have left their sites in the clean stack, by up to 2.0 Å: in charge +1, 0 and −1, P259 and Si114. The energies and levels of such a charge include that rearrangement. With the passivant: In HSE06 these atoms have left their sites in the clean stack, by up to 2.0 Å: in charge +2, +1 and 0, P259 and Si114. The energies and levels of such a charge include that rearrangement.", "HSE06": 3.0, "HISS": 3.13, "r²SCAN": 3.03}, {"member": "at a depth of 3.7 Å (Si102, which was bonded to four Si)", "note": "At mid-gap HSE06 has the charge +1 when bare, and 0 with the passivant.", "HSE06": 1.36, "HISS": 1.29, "r²SCAN": 1.54}, {"member": "at a depth of 7.8 Å (Si79, which was bonded to four Si)", "note": "At mid-gap HSE06 has the charge +1 when bare, and 0 with the passivant. In HSE06's charge +2 and 0 the passivant isn't bonded to P259, as it is in the rest. A level between the two sorts moves the passivant, which may have a barrier.", "HSE06": 1.08, "HISS": 0.9, "r²SCAN": 1.2}], "agreement": {"margin": 0.05, "all methods": {"on_each_member's_sign": {"agree": 3, "disagree": 0}, "on_each_pair's_order": {"agree": 3, "disagree": 0}}, "HISS against HSE06": {"on_each_member's_sign": {"agree": 3, "disagree": 0}, "on_each_pair's_order": {"agree": 3, "disagree": 0}, "mean_difference": -0.04, "mean_absolute_difference_as_percent_of_the_mean_size": 7.0, "mean_absolute_difference_in_changes_between_members_as_percent_of_their_mean_size": 16.1}, "r²SCAN against HSE06": {"on_each_member's_sign": {"agree": 3, "disagree": 0}, "on_each_pair's_order": {"agree": 3, "disagree": 0}, "mean_difference": 0.11, "mean_absolute_difference_as_percent_of_the_mean_size": 6.1, "mean_absolute_difference_in_changes_between_members_as_percent_of_their_mean_size": 7.8}}}, {"quantity": "the energy that passivation takes up, in eV, with atoms exchanged with their elements and the Fermi level at mid-gap in Si", "methods_and_checks": ["Plane-wave PAW DFT, with waves that fade out about a cutoff of 510 eV and end at 561, the one k-point (¼, ¼, ¼) and 0.01 eV of Gaussian smearing. The meta-GGA r²SCAN and the screened hybrid HSE06 each relaxed all the atoms, at a fixed lattice. The learned potential PET-MAD proposed the forms. Each defect is in its lowest held charge, and a group such as OH is whole unless a note says otherwise. A layer's band edges are calculated apart, in the same functional on a k-mesh, and lined up by the potential at its inner atoms. They are the bulk material's, and lack a thin layer's confinement, though a monolayer's are those of the lone sheet. A crystal's have r²SCAN's shift from spin–orbit coupling, which nothing else has, and a glass's lie in the tails of its bands. Against 10 measured activation energies of H₂'s reaction with dangling bonds and of the H's loss, with zero-point terms, HSE06 was 0.35 eV off on average (16% of their size). That missed our marks, but beat predicting no change between like cases. The others' mean misses were: HISS 0.36 eV (17%), r²SCAN 0.39 eV (18%). At the Si and Ge of a channel, its barriers counted from H₂ in the gas were on average 0.33 eV too low (21%), and its energies to free an H atom 0.48 eV too high (18%). Some of the measured barriers count from H₂ dissolved in the oxide, which could move that first error by 0.1 eV (6%) either way. Those are all in Si, SiGe, SiC or SiO₂, and no other material's, passivant's or step's energy was checked. r²SCAN's anharmonic X–H stretches were on average 2.6% from 12 measured ones, some of them on free surfaces. That failed our check, as it did no better between like cases than predicting no change. Against 10 measured levels of dangling bonds at Si and SiC under SiO₂, HSE06 was 0.58 eV off on average (28% of the gap). That failed our check, as it did no better between like cases than predicting no change. On Si its +1/0 levels were on average 0.31 eV too low (28%), and its 0/−1 levels 0.13 eV too high (12%). On SiC those of a C adatom over a second-layer C, which may not be the measured centre, were 2.01 eV too high (62%). Against 46 measured levels of main-group defects in bulk crystals, placed in the middle of such stacks' channels, HSE06 gave a value for 43, and was 0.13 eV off on average (7% of the gap). That missed our marks, but beat predicting no change between like cases. Against 24 measured levels of transition metals placed likewise, HSE06 was 0.18 eV off on average (13% of the gap). That passed our check. Against 9 measured levels in insulators, which are less surely assigned, HSE06 gave a value for 7, and was 0.54 eV off on average (8% of the insulator's calculated gap), mostly too low. That missed our marks, but beat predicting no change between like cases. Against 36 measured valence offsets at insulators, HSE06 was 0.73 eV off on average (36% of their size), mostly too low. That missed our marks, but beat predicting no change between like cases. HSE06's isotropic hyperfine couplings were a median of 22% from 9 measured ones. That missed our marks, but beat predicting no change between like cases. For SiO₂ on Si(001), the HSE06 barrier for holes from Si into amorphous SiO₂, as a mean over its interfaces, is 0.74 eV (17%) under the median of 4 laboratories' measurements. For SiO₂ on Si(001), the HSE06 barrier for electrons from the valence edge of Si into amorphous SiO₂, as a mean over its interfaces, is 0.49 eV (12%) under the median of 2 laboratories' measurements."], "members": [{"member": "at a depth of 2.7 Å (Si121, which was bonded to two O and two Si)", "note": "At mid-gap HSE06 has the charge +1 when bare, and 0 with the passivant. Bare: In HSE06 these atoms have left their sites in the clean stack, by up to 2.0 Å: in charge +1, 0 and −1, P259 and Si114. The energies and levels of such a charge include that rearrangement. With the passivant: In HSE06 these atoms have left their sites in the clean stack, by up to 2.0 Å: in charge +2, +1 and 0, P259 and Si114. The energies and levels of such a charge include that rearrangement.", "HSE06": -0.73, "HISS": -0.87, "r²SCAN": -0.7}, {"member": "at a depth of 3.7 Å (Si102, which was bonded to four Si)", "note": "At mid-gap HSE06 has the charge +1 when bare, and 0 with the passivant.", "HSE06": 0.9, "HISS": 0.97, "r²SCAN": 0.79}, {"member": "at a depth of 7.8 Å (Si79, which was bonded to four Si)", "note": "At mid-gap HSE06 has the charge +1 when bare, and 0 with the passivant. In HSE06's charge +2 and 0 the passivant isn't bonded to P259, as it is in the rest. A level between the two sorts moves the passivant, which may have a barrier.", "HSE06": 1.18, "HISS": 1.36, "r²SCAN": 1.14}], "agreement": {"margin": 0.05, "all methods": {"on_each_member's_sign": {"agree": 3, "disagree": 0}, "on_each_pair's_order": {"agree": 3, "disagree": 0}}, "HISS against HSE06": {"on_each_member's_sign": {"agree": 3, "disagree": 0}, "on_each_pair's_order": {"agree": 3, "disagree": 0}, "mean_difference": 0.0367, "mean_absolute_difference_as_percent_of_the_mean_size": 13.9, "mean_absolute_difference_in_changes_between_members_as_percent_of_their_mean_size": 16.8}, "r²SCAN against HSE06": {"on_each_member's_sign": {"agree": 3, "disagree": 0}, "on_each_pair's_order": {"agree": 3, "disagree": 0}, "mean_difference": -0.04, "mean_absolute_difference_as_percent_of_the_mean_size": 6.4, "mean_absolute_difference_in_changes_between_members_as_percent_of_their_mean_size": 7.3}}}, {"quantity": "the level +2/+1 with the passivant, in eV over the valence edge of Si", "methods_and_checks": ["Plane-wave PAW DFT, with waves that fade out about a cutoff of 510 eV and end at 561, the one k-point (¼, ¼, ¼) and 0.01 eV of Gaussian smearing. The meta-GGA r²SCAN and the screened hybrid HSE06 each relaxed all the atoms, at a fixed lattice. The learned potential PET-MAD proposed the forms. Each defect is in its lowest held charge, and a group such as OH is whole unless a note says otherwise. A layer's band edges are calculated apart, in the same functional on a k-mesh, and lined up by the potential at its inner atoms. They are the bulk material's, and lack a thin layer's confinement, though a monolayer's are those of the lone sheet. A crystal's have r²SCAN's shift from spin–orbit coupling, which nothing else has, and a glass's lie in the tails of its bands. Against 10 measured activation energies of H₂'s reaction with dangling bonds and of the H's loss, with zero-point terms, HSE06 was 0.35 eV off on average (16% of their size). That missed our marks, but beat predicting no change between like cases. The others' mean misses were: HISS 0.36 eV (17%), r²SCAN 0.39 eV (18%). At the Si and Ge of a channel, its barriers counted from H₂ in the gas were on average 0.33 eV too low (21%), and its energies to free an H atom 0.48 eV too high (18%). Some of the measured barriers count from H₂ dissolved in the oxide, which could move that first error by 0.1 eV (6%) either way. Those are all in Si, SiGe, SiC or SiO₂, and no other material's, passivant's or step's energy was checked. r²SCAN's anharmonic X–H stretches were on average 2.6% from 12 measured ones, some of them on free surfaces. That failed our check, as it did no better between like cases than predicting no change. Against 10 measured levels of dangling bonds at Si and SiC under SiO₂, HSE06 was 0.58 eV off on average (28% of the gap). That failed our check, as it did no better between like cases than predicting no change. On Si its +1/0 levels were on average 0.31 eV too low (28%), and its 0/−1 levels 0.13 eV too high (12%). On SiC those of a C adatom over a second-layer C, which may not be the measured centre, were 2.01 eV too high (62%). Against 46 measured levels of main-group defects in bulk crystals, placed in the middle of such stacks' channels, HSE06 gave a value for 43, and was 0.13 eV off on average (7% of the gap). That missed our marks, but beat predicting no change between like cases. Against 24 measured levels of transition metals placed likewise, HSE06 was 0.18 eV off on average (13% of the gap). That passed our check. Against 9 measured levels in insulators, which are less surely assigned, HSE06 gave a value for 7, and was 0.54 eV off on average (8% of the insulator's calculated gap), mostly too low. That missed our marks, but beat predicting no change between like cases. Against 36 measured valence offsets at insulators, HSE06 was 0.73 eV off on average (36% of their size), mostly too low. That missed our marks, but beat predicting no change between like cases. HSE06's isotropic hyperfine couplings were a median of 22% from 9 measured ones. That missed our marks, but beat predicting no change between like cases. For SiO₂ on Si(001), the HSE06 barrier for holes from Si into amorphous SiO₂, as a mean over its interfaces, is 0.74 eV (17%) under the median of 4 laboratories' measurements. For SiO₂ on Si(001), the HSE06 barrier for electrons from the valence edge of Si into amorphous SiO₂, as a mean over its interfaces, is 0.49 eV (12%) under the median of 2 laboratories' measurements."], "members": [{"member": "at a depth of 2.7 Å (Si121, which was bonded to two O and two Si)", "note": "In HSE06 these two charges are never the lowest together. Bare: In HSE06 these atoms have left their sites in the clean stack, by up to 2.0 Å: in charge +1, 0 and −1, P259 and Si114. The energies and levels of such a charge include that rearrangement. With the passivant: In HSE06 these atoms have left their sites in the clean stack, by up to 2.0 Å: in charge +2, +1 and 0, P259 and Si114. The energies and levels of such a charge include that rearrangement.", "HSE06": 0.35, "HISS": 0.44, "TASK": 0.13, "r²SCAN": 0.13}, {"member": "at a depth of 3.7 Å (Si102, which was bonded to four Si)", "note": "In HSE06 these two charges are never the lowest together.", "HSE06": 0.22, "HISS": 0.37, "TASK": 0.02, "r²SCAN": -0.05}, {"member": "at a depth of 7.8 Å (Si79, which was bonded to four Si)", "note": "In HSE06 these two charges are never the lowest together. In HSE06's charge +2 and 0 the passivant isn't bonded to P259, as it is in the rest. A level between the two sorts moves the passivant, which may have a barrier.", "HSE06": 0.34, "HISS": 0.54, "TASK": 0.06, "r²SCAN": 0.06}], "agreement": {"margin": 0.05, "HISS against HSE06": {"on_each_member's_sign": {"agree": 3, "disagree": 0}, "on_each_pair's_order": {"agree": 2, "disagree": 0, "too_close_to_tell": 1}, "mean_difference": 0.147, "mean_absolute_difference_as_percent_of_the_mean_size": 48.4, "mean_absolute_difference_in_changes_between_members_as_percent_of_their_mean_size": 84.6}, "TASK against HSE06": {"on_each_member's_sign": {"agree": 2, "disagree": 0, "too_close_to_tell": 1}, "on_each_pair's_order": {"agree": 1, "disagree": 0, "too_close_to_tell": 2}, "mean_difference": -0.233, "mean_absolute_difference_as_percent_of_the_mean_size": 76.9, "mean_absolute_difference_in_changes_between_members_as_percent_of_their_mean_size": 61.5}, "r²SCAN against HSE06": {"on_each_member's_sign": {"agree": 2, "disagree": 0, "too_close_to_tell": 1}, "on_each_pair's_order": {"agree": 2, "disagree": 0, "too_close_to_tell": 1}, "mean_difference": -0.257, "mean_absolute_difference_as_percent_of_the_mean_size": 84.6, "mean_absolute_difference_in_changes_between_members_as_percent_of_their_mean_size": 46.2}}}, {"quantity": "the level +2/0 with the passivant, in eV over the valence edge of Si", "methods_and_checks": ["Plane-wave PAW DFT, with waves that fade out about a cutoff of 510 eV and end at 561, the one k-point (¼, ¼, ¼) and 0.01 eV of Gaussian smearing. The meta-GGA r²SCAN and the screened hybrid HSE06 each relaxed all the atoms, at a fixed lattice. The learned potential PET-MAD proposed the forms. Each defect is in its lowest held charge, and a group such as OH is whole unless a note says otherwise. A layer's band edges are calculated apart, in the same functional on a k-mesh, and lined up by the potential at its inner atoms. They are the bulk material's, and lack a thin layer's confinement, though a monolayer's are those of the lone sheet. A crystal's have r²SCAN's shift from spin–orbit coupling, which nothing else has, and a glass's lie in the tails of its bands. Against 10 measured activation energies of H₂'s reaction with dangling bonds and of the H's loss, with zero-point terms, HSE06 was 0.35 eV off on average (16% of their size). That missed our marks, but beat predicting no change between like cases. The others' mean misses were: HISS 0.36 eV (17%), r²SCAN 0.39 eV (18%). At the Si and Ge of a channel, its barriers counted from H₂ in the gas were on average 0.33 eV too low (21%), and its energies to free an H atom 0.48 eV too high (18%). Some of the measured barriers count from H₂ dissolved in the oxide, which could move that first error by 0.1 eV (6%) either way. Those are all in Si, SiGe, SiC or SiO₂, and no other material's, passivant's or step's energy was checked. r²SCAN's anharmonic X–H stretches were on average 2.6% from 12 measured ones, some of them on free surfaces. That failed our check, as it did no better between like cases than predicting no change. Against 10 measured levels of dangling bonds at Si and SiC under SiO₂, HSE06 was 0.58 eV off on average (28% of the gap). That failed our check, as it did no better between like cases than predicting no change. On Si its +1/0 levels were on average 0.31 eV too low (28%), and its 0/−1 levels 0.13 eV too high (12%). On SiC those of a C adatom over a second-layer C, which may not be the measured centre, were 2.01 eV too high (62%). Against 46 measured levels of main-group defects in bulk crystals, placed in the middle of such stacks' channels, HSE06 gave a value for 43, and was 0.13 eV off on average (7% of the gap). That missed our marks, but beat predicting no change between like cases. Against 24 measured levels of transition metals placed likewise, HSE06 was 0.18 eV off on average (13% of the gap). That passed our check. Against 9 measured levels in insulators, which are less surely assigned, HSE06 gave a value for 7, and was 0.54 eV off on average (8% of the insulator's calculated gap), mostly too low. That missed our marks, but beat predicting no change between like cases. Against 36 measured valence offsets at insulators, HSE06 was 0.73 eV off on average (36% of their size), mostly too low. That missed our marks, but beat predicting no change between like cases. HSE06's isotropic hyperfine couplings were a median of 22% from 9 measured ones. That missed our marks, but beat predicting no change between like cases. For SiO₂ on Si(001), the HSE06 barrier for holes from Si into amorphous SiO₂, as a mean over its interfaces, is 0.74 eV (17%) under the median of 4 laboratories' measurements. For SiO₂ on Si(001), the HSE06 barrier for electrons from the valence edge of Si into amorphous SiO₂, as a mean over its interfaces, is 0.49 eV (12%) under the median of 2 laboratories' measurements."], "members": [{"member": "at a depth of 2.7 Å (Si121, which was bonded to two O and two Si)", "note": "Bare: In HSE06 these atoms have left their sites in the clean stack, by up to 2.0 Å: in charge +1, 0 and −1, P259 and Si114. The energies and levels of such a charge include that rearrangement. With the passivant: In HSE06 these atoms have left their sites in the clean stack, by up to 2.0 Å: in charge +2, +1 and 0, P259 and Si114. The energies and levels of such a charge include that rearrangement.", "HSE06": -0.58, "HISS": -0.52, "TASK": -1.06, "r²SCAN": -0.83}, {"member": "at a depth of 3.7 Å (Si102, which was bonded to four Si)", "HSE06": 0.21, "HISS": 0.39, "TASK": -0.07, "r²SCAN": -0.03}, {"member": "at a depth of 7.8 Å (Si79, which was bonded to four Si)", "note": "In HSE06's charge +2 and 0 the passivant isn't bonded to P259, as it is in the rest. A level between the two sorts moves the passivant, which may have a barrier.", "HSE06": 0.25, "HISS": 0.48, "TASK": 0.06, "r²SCAN": 0.05}], "agreement": {"margin": 0.05, "HISS against HSE06": {"on_each_member's_sign": {"agree": 3, "disagree": 0}, "on_each_pair's_order": {"agree": 2, "disagree": 0, "too_close_to_tell": 1}, "mean_difference": 0.157, "mean_absolute_difference_as_percent_of_the_mean_size": 45.2, "mean_absolute_difference_in_changes_between_members_as_percent_of_their_mean_size": 20.5}, "TASK against HSE06": {"on_each_member's_sign": {"agree": 2, "disagree": 1}, "on_each_pair's_order": {"agree": 2, "disagree": 0, "too_close_to_tell": 1}, "mean_difference": -0.317, "mean_absolute_difference_as_percent_of_the_mean_size": 91.3, "mean_absolute_difference_in_changes_between_members_as_percent_of_their_mean_size": 34.9}, "r²SCAN against HSE06": {"on_each_member's_sign": {"agree": 1, "disagree": 0, "too_close_to_tell": 2}, "on_each_pair's_order": {"agree": 2, "disagree": 0, "too_close_to_tell": 1}, "mean_difference": -0.23, "mean_absolute_difference_as_percent_of_the_mean_size": 66.3, "mean_absolute_difference_in_changes_between_members_as_percent_of_their_mean_size": 6.0}}}, {"quantity": "the level +1/0 with the passivant, in eV over the valence edge of Si", "methods_and_checks": ["Plane-wave PAW DFT, with waves that fade out about a cutoff of 510 eV and end at 561, the one k-point (¼, ¼, ¼) and 0.01 eV of Gaussian smearing. The meta-GGA r²SCAN and the screened hybrid HSE06 each relaxed all the atoms, at a fixed lattice. The learned potential PET-MAD proposed the forms. Each defect is in its lowest held charge, and a group such as OH is whole unless a note says otherwise. A layer's band edges are calculated apart, in the same functional on a k-mesh, and lined up by the potential at its inner atoms. They are the bulk material's, and lack a thin layer's confinement, though a monolayer's are those of the lone sheet. A crystal's have r²SCAN's shift from spin–orbit coupling, which nothing else has, and a glass's lie in the tails of its bands. Against 10 measured activation energies of H₂'s reaction with dangling bonds and of the H's loss, with zero-point terms, HSE06 was 0.35 eV off on average (16% of their size). That missed our marks, but beat predicting no change between like cases. The others' mean misses were: HISS 0.36 eV (17%), r²SCAN 0.39 eV (18%). At the Si and Ge of a channel, its barriers counted from H₂ in the gas were on average 0.33 eV too low (21%), and its energies to free an H atom 0.48 eV too high (18%). Some of the measured barriers count from H₂ dissolved in the oxide, which could move that first error by 0.1 eV (6%) either way. Those are all in Si, SiGe, SiC or SiO₂, and no other material's, passivant's or step's energy was checked. r²SCAN's anharmonic X–H stretches were on average 2.6% from 12 measured ones, some of them on free surfaces. That failed our check, as it did no better between like cases than predicting no change. Against 10 measured levels of dangling bonds at Si and SiC under SiO₂, HSE06 was 0.58 eV off on average (28% of the gap). That failed our check, as it did no better between like cases than predicting no change. On Si its +1/0 levels were on average 0.31 eV too low (28%), and its 0/−1 levels 0.13 eV too high (12%). On SiC those of a C adatom over a second-layer C, which may not be the measured centre, were 2.01 eV too high (62%). Against 46 measured levels of main-group defects in bulk crystals, placed in the middle of such stacks' channels, HSE06 gave a value for 43, and was 0.13 eV off on average (7% of the gap). That missed our marks, but beat predicting no change between like cases. Against 24 measured levels of transition metals placed likewise, HSE06 was 0.18 eV off on average (13% of the gap). That passed our check. Against 9 measured levels in insulators, which are less surely assigned, HSE06 gave a value for 7, and was 0.54 eV off on average (8% of the insulator's calculated gap), mostly too low. That missed our marks, but beat predicting no change between like cases. Against 36 measured valence offsets at insulators, HSE06 was 0.73 eV off on average (36% of their size), mostly too low. That missed our marks, but beat predicting no change between like cases. HSE06's isotropic hyperfine couplings were a median of 22% from 9 measured ones. That missed our marks, but beat predicting no change between like cases. For SiO₂ on Si(001), the HSE06 barrier for holes from Si into amorphous SiO₂, as a mean over its interfaces, is 0.74 eV (17%) under the median of 4 laboratories' measurements. For SiO₂ on Si(001), the HSE06 barrier for electrons from the valence edge of Si into amorphous SiO₂, as a mean over its interfaces, is 0.49 eV (12%) under the median of 2 laboratories' measurements."], "members": [{"member": "at a depth of 2.7 Å (Si121, which was bonded to two O and two Si)", "note": "In HSE06 these two charges are never the lowest together. Bare: In HSE06 these atoms have left their sites in the clean stack, by up to 2.0 Å: in charge +1, 0 and −1, P259 and Si114. The energies and levels of such a charge include that rearrangement. With the passivant: In HSE06 these atoms have left their sites in the clean stack, by up to 2.0 Å: in charge +2, +1 and 0, P259 and Si114. The energies and levels of such a charge include that rearrangement.", "HSE06": -1.5, "HISS": -1.47, "TASK": -2.26, "r²SCAN": -1.79}, {"member": "at a depth of 3.7 Å (Si102, which was bonded to four Si)", "note": "In HSE06 these two charges are never the lowest together.", "HSE06": 0.19, "HISS": 0.41, "TASK": -0.16, "r²SCAN": 0.0}, {"member": "at a depth of 7.8 Å (Si79, which was bonded to four Si)", "note": "In HSE06 these two charges are never the lowest together. In HSE06's charge +2 and 0 the passivant isn't bonded to P259, as it is in the rest. A level between the two sorts moves the passivant, which may have a barrier.", "HSE06": 0.16, "HISS": 0.42, "TASK": 0.05, "r²SCAN": 0.03}], "agreement": {"margin": 0.05, "HISS against HSE06": {"on_each_member's_sign": {"agree": 3, "disagree": 0}, "on_each_pair's_order": {"agree": 2, "disagree": 0, "too_close_to_tell": 1}, "mean_difference": 0.17, "mean_absolute_difference_as_percent_of_the_mean_size": 27.6, "mean_absolute_difference_in_changes_between_members_as_percent_of_their_mean_size": 13.6}, "TASK against HSE06": {"on_each_member's_sign": {"agree": 1, "disagree": 1, "too_close_to_tell": 1}, "on_each_pair's_order": {"agree": 2, "disagree": 0, "too_close_to_tell": 1}, "mean_difference": -0.407, "mean_absolute_difference_as_percent_of_the_mean_size": 65.9, "mean_absolute_difference_in_changes_between_members_as_percent_of_their_mean_size": 38.5}, "r²SCAN against HSE06": {"on_each_member's_sign": {"agree": 1, "disagree": 0, "too_close_to_tell": 2}, "on_each_pair's_order": {"agree": 2, "disagree": 0, "too_close_to_tell": 1}, "mean_difference": -0.203, "mean_absolute_difference_as_percent_of_the_mean_size": 33.0, "mean_absolute_difference_in_changes_between_members_as_percent_of_their_mean_size": 9.5}}}]}